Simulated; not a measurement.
{"formula": "Ag2GeS3", "space_group": "Cmc2_1", "property": "relaxed structure and ground state", "method": {"name": "r²SCAN0", "program": "dft", "in_general": "The crystal is relaxed with density functional theory in a plane-wave PAW code, using r²SCAN0, a hybrid of r²SCAN with a quarter of exact exchange, with spin. DFT starts from a learned potential's guess (PET-MAD or PET-OMat) where that lies near the starting structure, and from the starting structure too where the guess goes far. A few collinear magnetic orders are tried wherever a moment survives, and the relaxation keeps the starting symmetry unless such an order lowers it. All this is at 0 K, for perfectly ordered crystals, without zero-point energy, spin–orbit coupling, a Hubbard U or long-range dispersion forces. Here r²SCAN relaxes each crystal first and searches its magnetic orders. r²SCAN0 then relaxes it again on a coarser k-mesh, and its energy is corrected to the usual mesh by the change that r²SCAN shows between the two. In HSE06, where we tested it, that leaves an error of about 2 meV per atom in an insulator, and up to 20 in a metal. Where both functionals give a crystal no moments and a gap of over 0.15 eV, and r²SCAN shows that the coarser mesh displaces its structure, that is corrected in the same way.", "caveats": ["Here k is in the reciprocal axes of the conventional cell. r²SCAN0 is meant for wide gaps. In our tests, those that it put under 5 eV were 0.8 eV too wide on average."]}, "structure": {"cell": {"a": 11.884, "b": 7.073, "c": 6.387}, "sites": [["Ag", "8b", 0.1564, 0.1428, 0], ["Ge", "4a", 0, 0.3435, 0.4759], ["S", "4a", 0, 0.361, 0.8387], ["S", "8b", 0.1544, 0.201, 0.3935]], "relaxed_in": "r²SCAN0", "starting_structure": "a calculated one from the Materials Project", "before_relaxation": {"space_group": "Cmc2_1", "cell": {"a": 11.824, "b": 7.03, "c": 6.446}, "sites": [["Ag", "8b", 0.1554, 0.1498, 0], ["Ge", "4a", 0, 0.3392, 0.4721], ["S", "4a", 0, 0.3598, 0.8358], ["S", "8b", 0.1563, 0.1938, 0.3896]]}}, "values": {"volume_Å3_per_atom": 22.37, "density_g_per_cm3": 4.76, "formation_energy_eV_per_atom": -0.368, "band_gap_eV": 2.73, "least_direct_gap_eV": 2.9, "magnetic_order": "none"}, "notes_on_the_results": {"notes": ["Relaxed Ag₂GeS₃: space group Cmc2_1, 12 atoms in the primitive cell, 22.37 Å³ per atom, 4.76 g/cm³", "Neighbours: Ag has 4 S at 2.52 to 2.63 Å [AgS₄ tetrahedron, angles 101 to 117°]. Ge has 4 S (2 at 2.16, 1 at 2.27 and 1 at 2.32 Å) [GeS₄ tetrahedron, angles 106 to 116°]. S1 has 2 Ge at 2.27 and 2.32 Å (116° apart) and 2 Ag at 2.63 Å. S2 has 1 Ge at 2.16 Å and 3 Ag (1 at 2.52, 1 at 2.55 and 1 at 2.60 Å). The shortest Ag–Ag distance is 3.72 Å, Ag–Ge 3.84 Å and Ge–Ge 3.89 Å.", "Formation energy: −0.368 eV per atom, from fcc Ag (space group Fm-3m), Ge (space group Fd-3m) and orthorhombic S₈ (space group Fddd).", "Magnetism: no moments. No lower state with moments came from a search in r²SCAN, or from a start with high spins in r²SCAN0.", "r²SCAN had relaxed the crystal to 22.36 Å³ per atom.", "Band gap (r²SCAN0): 2.73 eV, indirect, from a point near k = (1, 0.18, 0) to Γ. The least direct gap is 2.90 eV, at Γ. On this structure r²SCAN's gap is 1.10 eV, and its least direct gap is 1.30 eV. Here k is in the reciprocal axes of the conventional cell. r²SCAN0 is meant for wide gaps. In our tests, those that it put under 5 eV were 0.8 eV too wide on average."]}, "run_times": {"this_calculation": ["r²SCAN single point, 5 runs (12 atoms): from 17 s (160 k-points) to 39 s (192 k-points) on 4 vCPUs (Intel Xeon), summing to 2.2 min.", "r²SCAN relaxation (12 atoms, 72 k-points, 6 steps): 10 s on 16 vCPUs (Intel Xeon).", "r²SCAN0 single point, 2 runs (12 atoms, 36 k-points): 36 s and 66 s (spin-polarised) on 16 vCPUs (Intel Xeon).", "r²SCAN0 single point, 2 runs (12 atoms, 36 k-points): 60 s and 1.9 min (spin-polarised) on 16 vCPUs (Intel Xeon).", "PBEsol+U single point (12 atoms, 3×3×3 k-mesh, spin-polarised): 8 s on 4 vCPUs (Intel Xeon).", "r²SCAN0 relaxation (12 atoms, 36 k-points, 7 steps): 2.3 min on 16 vCPUs (Intel Xeon).", "r²SCAN single point with band energies, 4 runs (12 atoms, 36 k-points): from 15 s (bands at 7 k-points) to 40 s (bands at 57 k-points) on 4 vCPUs (Intel Xeon), summing to 90 s.", "r²SCAN0 single point with band energies (12 atoms, 64 k-points, bands at 2 k-points): 63 s on 16 vCPUs (Intel Xeon).", "Together these used 2.4 vCPU-hours."]}}